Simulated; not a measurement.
{"material": "amorphous Si₅₈H₄₂ at 1.839 g/cm³", "family": "covalent amorphous films", "design": {"base": "Si", "second": "H", "second_percent": 42, "third": null, "third_percent": 0, "fourth": null, "fourth_percent": 0, "packing": 88}, "nominal_atomic_percent": {"H": 42.0, "Si": 58.0}, "method": "Learned potentials (NEPs) cooled 6 melts of about 143 atoms (starting temperature 2000 to 2300 K) at 4.9 to 300 K/ps, at the design's density. Of several coolings of each, the amorphous one of lowest energy was annealed by the learned potential PET-MAD. The amorphous ones were 6 from NEP89. r²SCAN+rVV10 then relaxed each glass's atoms at 0 K. Springs hindered gas molecules from forming while it was hot, and where there is Si they also hinder any O from bonding to C or H. The density is an input. So fast a quench leaves far more dangling bonds than a real film has, and the composition may really crystallise or unmix. VASP then calculated the cells in r²SCAN+rVV10 at one k-point, without spin. A cell counts as relaxed if no force is over 0.15 eV/Å. A learned potential proposes how the ions follow a strain or a field, and directions in which it slides are pinned. That can leave one cell's modulus a fifth too high. The moduli are Voigt's averages, an upper bound. Neighbours are counted within 0.4 Å of the sum of their covalent radii but not across four-membered rings, and their means are over the atoms other than hydrogen. The mean bond length averages each kind of bond's median, and leaves out bonds to hydrogen. The formation energy is from the elements' crystals and molecules, whose runs had their own cutoff and k-meshes, with no correction. The electrons' responses are plain r²SCAN's. The spectrum is of independent electrons on a finer mesh, with the empty bands raised by HSE06's shift. The index is at 633 nm, from ε∞ in a finite field, with that spectrum's dispersion. A defect's absorption can pull a cell's index below √ε∞.", "check_against_measurements": {"summary": "Against measurements on deposited films, at their measured densities, this method's mean error, and its root-mean-square error in a change, were: Young's modulus 15% high and 31% (9 cases, and 4 with no value); index 31% high and 76% (10 cases, and 7 with no value); dielectric constant κ 4% low and 23% (13 cases, and 1 with no value). Over amorphous materials of all sorts, they were 1% high and 2% for 50 bond lengths, and 1% high and 13% for 53 coordination numbers. The index did no better than predicting no change. No formation energy or thermal conductivity was compared.", "properties": {"Young's modulus": {"bar": "missed, with an error in a change of 31%, against a bar of 22% and 143% for predicting no change", "least_change_taken_as_resolved": "37%"}, "dielectric constant κ": {"bar": "missed, with an error in a change of 23%, against a bar of 15% and 40% for predicting no change", "least_change_taken_as_resolved": "27%"}, "mean bond length": {"bar": "missed, with an error in a change of 2.7% among films, against a bar of 2% and 22% for predicting no change", "least_change_taken_as_resolved": "4%"}, "mean coordination number": {"bar": "missed, with an error in a change of 13% (15% among films), against a bar of 10% and 69% for predicting no change", "least_change_taken_as_resolved": "17%"}}, "failed": {"refractive index": "an error in a change of 76%, against a bar of 3.5% and 18% for predicting no change"}}, "density_g_per_cm3": {"mean": 1.839, "standard_error": 0.0, "cells": 6}, "youngs_modulus_gpa": {"mean": 55.703, "standard_error": 1.325, "cells": 6}, "refractive_index": {"mean": 3.043, "standard_error": 0.028, "cells": 4}, "static_dielectric_constant": {"mean": 8.904, "standard_error": 0.222, "cells": 4}, "mean_coordination": {"mean": 3.99, "standard_error": 0.004, "cells": 6}, "mean_bond_length_angstrom": {"mean": 2.339, "standard_error": 0.001, "cells": 6}, "formation_energy_ev_per_atom": {"mean": 0.169, "standard_error": 0.005, "cells": 6}, "pressure_gpa": {"mean": 1.378, "standard_error": 0.168, "cells": 6}, "reuss_lower_bound_on_youngs_modulus_gpa": 52.99, "neighbours": {"H": {"Si": {"number": 1.014, "median_distance_angstrom": 1.49}}, "Si": {"H": {"number": 0.734, "median_distance_angstrom": 1.49}, "Si": {"number": 3.256, "median_distance_angstrom": 2.339}}}, "notes_on_the_results": {"remarks": ["HSE06's highest filled and lowest empty levels at Γ, which may be a defect's, lie 1.29, 1.54, 1.04, 2.31 eV apart in the cells. It puts the six levels on each side of the gap 0.46 eV further apart, on average, than r²SCAN does.", "The cells' own indices are 3.033, 3.028, 3.123, 2.990.", "These cells' mean spectrum absorbs at the index's wavelength (α is about 20,000 cm⁻¹), so that figure is the real part."]}, "run_times": ["melt and quenches on learned NEPs in LAMMPS, and an anneal on PET-MAD-S 1.6, 6 runs (142 to 143 atoms): 5,022 to 6,532 s each on 4 vCPUs (AMD EPYC).", "r²SCAN+rVV10 relaxation in VASP, 6 runs (142 to 143 atoms): 341 to 972 s each on 16 vCPUs (AMD EPYC).", "r²SCAN response to a field in VASP, 4 runs (143 atoms): 613 to 940 s each on 16 vCPUs (AMD EPYC).", "r²SCAN+rVV10 force constants in VASP, 4 runs (143 atoms): 424 to 591 s each on 16 vCPUs (AMD EPYC, Intel Xeon).", "r²SCAN+rVV10 elastic constants in VASP, 6 runs (142 to 143 atoms): 470 to 1,108 s each on 16 vCPUs (AMD EPYC, Intel Xeon).", "HSE06 levels in VASP, 4 runs (143 atoms): 88 to 121 s each on 16 vCPUs (AMD EPYC).", "r²SCAN optical spectrum in VASP, 4 runs (143 atoms): 286 to 498 s each on 16 vCPUs (AMD EPYC, Intel Xeon)."]}